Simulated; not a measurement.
{"formula": "Sc2O2S", "space_group": "P6_3/mmc", "property": "orbital make-up of the electronic states", "method": {"name": "r²SCAN, with Löwdin's projections of the states", "program": "our DFT code", "known_error": "In our tests on 61 crystals, our DFT code and VASP agreed within 0.05 eV on a centre and 1 point on a share nine times in ten, but another choice of orbitals often changes a share by 10 to 60% of itself, and typically moves a centre by 0.1 eV, or by 0.3 for an early metal's d and 0.7 for a metal's p."}, "notes": ["Our DFT code projects the states on free atoms' orbitals, made orthogonal by Löwdin's method, and our own script averages over energy, so counts and shares are approximate.", "A shell's centre is the mean energy of the middle 80% of its filled states, over all its element's atoms, and its marks are the means around their 10% and 90% points. Its count includes its share of the bonds, so a formally empty shell has one too.", "What a shell has below the lowest energy that is counted, as in the 2s bands of N, O and F, is left out, so its count can be short.", "Energies are from the valence-band top, and states are counted down to −12 eV. A shell may have gaps between its marks, so its centre is a mean and needn't be a level. Weight in a distant band can pull a mark far out, and the centre too.", "The shares of the highest filled and the lowest empty state are means over any states that are degenerate with them. Those within 0.3 eV can differ, since a flatter band nearby can outweigh that state.", "The rest of the states lies in shells that aren't named, such as most elements' outer s, or in no orbital, as between the atoms. Most metals' empty p shells aren't projected on, so their neighbours' counts and shares take in part of that weight.", "The d shell of Sc is wide enough to take in part of the neighbours' states, so its weight in the filled states can be too high.", "The remaining notes are on the crystal's structure and ground state.", "The gap in r²SCAN is typically 20 to 30% too narrow, by our tests."], "structure": {"cell": {"a": 3.528, "c": 12.544}, "sites": [["Sc", "4f", "1/3", "2/3", 0.1066], ["O", "4f", "1/3", "2/3", 0.5652], ["S", "2b", 0, 0, 0.25]], "relaxed_in": "r²SCAN", "starting_structure": "a measured one from the Crystallography Open Database"}, "values": {"filled_shells": {"Sc 3d": {"electrons_per_atom": 1.3, "centre_eV": -3.57, "lower_mark_eV": -5.7, "upper_mark_eV": -1.4}, "O 2p": {"electrons_per_atom": 4.9, "centre_eV": -3.69, "lower_mark_eV": -5.0, "upper_mark_eV": -1.9}, "S 3p": {"electrons_per_atom": 4.9, "centre_eV": -2.12, "lower_mark_eV": -4.3, "upper_mark_eV": -0.8}}, "shares_within_0.3_eV_of_the_valence_band_top_percent": {"S 3p": 82, "Sc 3d": 9, "O 2p": 8, "the rest": 1}, "shares_within_0.3_eV_of_the_conduction_band_bottom_percent": {"Sc 3d": 91, "O 2p": 5, "the rest": 4}, "shares_of_the_highest_filled_state_percent": {"S 3p": 86, "O 2p": 8, "Sc 3d": 5, "the rest": 1}, "shares_of_the_lowest_empty_state_percent": {"Sc 3d": 93, "O 2p": 4, "the rest": 4}}, "ground_state": {"method": "r²SCAN", "program": "our DFT code", "energy_above_hull_meV_per_atom": 0, "magnetic_order": "none"}, "run_times": {"this_property": ["Our DFT code, r²SCAN single point with density of states (10 atoms, 192 k-points, 1,620-point k-mesh for the density of states): 5 s on 16 vCPUs (AMD EPYC)."]}}